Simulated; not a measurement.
{"formula": "Sr2TiPd3Sb4", "space_group": "P-4m2", "property": "magnetic moments under pressure", "method": {"name": "r²SCAN, from cells of slightly less and more volume with the shape and atoms relaxed, at 0 K", "program": "dft", "known_error": "In our tests of r²SCAN on three strongly magnetic metals, the net moment's fall with pressure was within 12% of the measured one in two of them, but three times too small in YFe₂, and in 29 crystals whose d ln m/d ln V was 1 or more, another meta-GGA found no magnetic order in half, and typically differed by a factor of two in the rest."}, "notes": ["The values leave out spin–orbit coupling.", "The remaining notes are on the crystal's structure and ground state.", "r²SCAN can give a metal moments that are too large, or that the real one lacks, and can choose the wrong order."], "caution": "The crystal's structure or ground state is in some doubt; see the notes after the results.", "structure": {"cell": {"a": 4.567, "c": 11.431}, "sites": [["Sr", "2g", 0, 0.5, 0.2577], ["Ti", "1a", 0, 0, 0], ["Pd", "1b", 0.5, 0.5, 0], ["Pd", "2g", 0, 0.5, 0.6304], ["Sb", "1c", 0.5, 0.5, 0.5], ["Sb", "1d", 0, 0, 0.5], ["Sb", "2g", 0, 0.5, 0.8663]], "relaxed_in": "r²SCAN", "starting_structure": "a calculated one from the Alexandria database"}, "values": {"log_moment_slope_with_log_volume": 1.57, "hydrostatic_bulk_modulus_GPa": 79.5}, "ground_state": {"method": "r²SCAN", "program": "dft", "energy_above_hull_meV_per_atom": 27, "magnetic_order": "antiferromagnetic", "kind_of_order_is_decided_in_this_method": false}, "notes_on_the_results": {"notes": ["With 2% less and more volume (steps of 0.02 in ln V), and the shape and atoms relaxed, in the same magnetic order, the pressure changes by +1.67 and −1.51 GPa, which is a bulk modulus of 79.5 GPa. Each 1% of volume changes a by 0.38% and c by 0.23%.", "The integral of the spin density's size, which is 0.10 μB per atom, changes by −2.91% when squeezed and by +3.38% when stretched, so d ln m/d ln V is 1.57.", "The remaining notes are on the crystal's structure and ground state.", "The magnetic order is undecided, since the lowest states are too close to rank with confidence."]}, "run_times": {"this_property": ["r²SCAN relaxation in a fixed cell, 5 runs (20 atoms, 256 k-points, spin-polarised): from 84 s (1 step) to 2.6 min (4 steps) on 16 vCPUs (AMD EPYC), summing to 10 min."]}}